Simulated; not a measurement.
{"formula": "MgPd4Zn", "space_group": "C2/m", "property": "electric field gradients and quadrupole couplings", "method": {"name": "r²SCAN", "program": "our DFT code", "known_error": "In our tests on 74 crystals, 83 quadrupole couplings of various elements lay typically 10% from the measured ones, and within 25% four times in five, though small ones can be far off."}, "notes": ["The gradients are for atoms at rest. Vzz is the tensor's principal value of largest size. A coupling is the size of eQVzz/h, for the isotope's tabulated quadrupole moment Q (Stone, IAEA, INDC(NDS)-0833, 2021). A site's number counts its element's sites in the structure's order."], "caution": "Some of these results are doubtful; see the notes after them.", "values": {"sites": {"Mg": {"Vzz_1e21_V_per_m2": 0.15, "asymmetry": 0.06, "isotope": "25Mg", "quadrupole_coupling_size_MHz": 0.702, "highest_NQR_line_MHz": 0.211}, "Pd1": {"Vzz_1e21_V_per_m2": 2.33, "asymmetry": 0.04, "isotope": "105Pd", "quadrupole_coupling_size_MHz": 37.3, "highest_NQR_line_MHz": 11.2}, "Pd2": {"Vzz_1e21_V_per_m2": 2.17, "asymmetry": 0.34, "isotope": "105Pd", "quadrupole_coupling_size_MHz": 34.7, "highest_NQR_line_MHz": 10.2}, "Zn": {"Vzz_1e21_V_per_m2": -0.87, "asymmetry": 0.46, "Vzz_axis": "at 40° to its shortest bond (to Pd)", "isotope": "67Zn", "quadrupole_coupling_size_MHz": 2.55, "highest_NQR_line_MHz": 0.738}}}, "structure": {"cell": {"a": 10.668, "b": 2.943, "c": 5.852, "beta": 105.92}, "sites": [["Mg", "2a", 0, 0, 0], ["Pd", "4i", 0.3398, 0, 0.1764], ["Pd", "4i", 0.3452, 0, 0.6656], ["Zn", "2c", 0, 0, 0.5]], "relaxed_in": "r²SCAN", "starting_structure": "a calculated one from the Alexandria database"}, "ground_state": {"method": "r²SCAN", "program": "our DFT code", "energy_above_hull_meV_per_atom": 37, "magnetic_order": "none"}, "notes_on_the_results": {"notes": ["The gradient at Pd1 and Pd2 is what is left of large parts that cancel. In our repeats of gradients over 0.3 × 10²¹ V/m² that passed our other checks, our DFT code's and VASP's sizes differed by over a quarter at 3 of 36 sites of Pd and 12 of 55 of Pt.", "At Mg, Pd1 and Pd2, a coarser mesh of k-points may change the gradient by up to a quarter, or by 0.04 × 10²¹ V/m² where it is small."]}, "run_times": {"this_property": ["Our DFT code, r²SCAN single point with electric field gradients, 2 runs (6 atoms): 16 s (2,304 k-points) and 38 s (4,500 k-points) on 16 vCPUs (AMD EPYC)."]}}